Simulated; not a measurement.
{"formula": "LiAgPb2F6", "space_group": "R-3", "property": "band gap", "method": {"name": "HSE06, without phonons or spin–orbit coupling, but for the values that name the coupling", "program": "dft", "known_error": "In our tests on ten halides of Tl or Pb, HSE06 without spin–orbit coupling missed the measured gap by 0.3 eV on average, either way."}, "notes": ["The change that spin–orbit coupling makes to the gap is from HSE06 made self-consistent with it.", "In our tests on five halides of Tl or Pb, HSE06's gap with the coupling was 0.4 to 1.0 eV narrower than the measured one.", "Coordinates of k are in the reciprocal axes of the conventional cell."], "structure": {"cell": {"a": 6.245, "c": 13.021}, "sites": [["Li", "3a", 0, 0, 0], ["Ag", "3b", 0, 0, 0.5], ["Pb", "6c", 0, 0, 0.2324], ["F", "18f", 0.0329, 0.2672, 0.0961]], "relaxed_in": "r²SCAN", "starting_structure": "a calculated one from the Alexandria database"}, "values": {"band_gap_eV": 5.01, "gap_type": "indirect, but nearly direct", "valence_top_at": "Γ", "conduction_bottom_at": "zone-boundary point k = (0, 0.5, 1)", "least_direct_gap_eV": 5.03, "least_direct_gap_at": "zone-boundary point k = (0, 0.5, 1)", "band_gap_with_spin_orbit_eV": 4.69, "gap_type_with_spin_orbit": "indirect", "least_direct_gap_with_spin_orbit_eV": 4.75}, "ground_state": {"method": "r²SCAN", "program": "dft", "energy_above_hull_meV_per_atom": 30, "band_gap_eV": 3.66, "band_gap_with_spin_orbit_eV": 3.35, "magnetic_order": "none"}, "notes_on_the_results": {"notes": ["The remaining notes are on the crystal's structure and ground state.", "The crystal's relaxation began in space group P-1 with 10 atoms in the primitive cell, and ended within 0.03 Å of the higher symmetry of space group R-3."]}, "run_times": {"this_property": ["HSE06 single point with band energies, 2 runs (10 atoms): 9 s (3×3×3 k-mesh, bands at 1 k-point) and 14 s (50 k-points, bands at 3 k-points) on 16 vCPUs (Intel Xeon).", "HSE06+SOC single point with band energies (10 atoms, 3×3×3 k-mesh, bands at 1 k-point): 39 s on 16 vCPUs (Intel Xeon).", "Together these used 17 vCPU-minutes."]}}